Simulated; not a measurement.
{"material": "amorphous Nb₂O₅", "defect": "interstitial O", "method": "These results are calculated by density functional theory, in the hybrid HSE06 unless a key names another functional. The film is modelled by 6 periodic cells, with no surface, which were chosen from 8 for a low energy and a wide gap. First the learned potential PET-MAD-S 1.6 quenched them from the melt at about 60 K/ps, with springs to keep hot anions from pairing. r²SCAN then aged each by keeping whichever of over 100 local disturbances lowered it, and r²SCAN+rVV10 relaxed it to zero stress. Plain r²SCAN then relaxed its atoms once more. Each site is a random hollow of a cell. The film only relaxes about the defect, and isn't melted or annealed with it. The search can move the defect by a bond or more, and to another place at each charge. Our plane-wave PAW DFT code relaxed each charge at fixed volume and spin, first in r²SCAN (500 eV) from distorted starts and from the neighbouring charges' structures, and then in HSE06 (450 eV) from the best of those, at Γ. Spin–orbit coupling and zero-point motion are left out. Charged cells have Kumagai and Oba's correction, and vertical levels that of Gake et al., both in our own code, with the film's dielectric constants from perturbation theory in r²SCAN, at Γ in one to three of its cells.", "known_error": "In our tests, mostly on vacancies, H and main-group guests in oxides and nitrides, a site's thermodynamic level in HSE06 moved by 0.05 eV in VASP at the same structures (root mean square), by 0.2 in a cell four times as large, and by 0.2 with 60% more starts, which moved a mean of six sites by 0.1. Most hardly moved, and a few by 1 eV or more. Those starts moved HSE06's vertical levels by 0.4 eV, and formation energies in both HSE06 and r²SCAN by 0.2, apart from two sites in Si₃N₄. Where we compared them, HSE06's gaps of such cells lay from about 1.5 eV under measured ones (SiO₂ and AlN) to about 1 over (Nb₂O₅), so whether a level near an edge is in a real film's gap isn't settled.", "check_against_measurements": "In HSE06, eleven vertical levels in amorphous oxides were 0.9 eV from measured absorption, photoemission and detrapping energies (root mean square), which misses our bar of 0.6, though an absorption also has the attraction that these leave out. The error in a change was 1.2 eV, against 2.1 for predicting none. HSE06's thermodynamic levels in two silicate glasses failed against redox potentials in melts: under 80% of pairs were in order, and changes were worse than predicting none. A melt compensates each charge and these cells don't, and the errors follow the defect's charge, by about 1 eV for each unit.", "warnings": ["Some of these results are doubtful; see the notes after them."], "definitions": "A level is the Fermi level at which two relaxed charges are equal in energy, whatever barrier lies between them. A vertical level keeps the atoms of its first charge, and has no attraction between electron and hole. Each method's edges are its own highest filled and lowest empty levels of the same cell with nothing added. They can be tail states, and they and the film's own traps can lie on the miscoordinated atoms that a fast quench leaves. U is the level at which a charge gains an electron less that at which it loses one. It is given only at sites where every carrier is on or beside the defect, so its mean needn't be the difference of the mean levels. A carrier counts as spread if under about half of it lies in a sphere of 15 atoms' volume. So small a cell can't hold a shallow, hydrogen-like state. A state with no unpaired electron is spin-restricted. Each method has its own state of each charge, which is the lowest that it found, except that one with a spread carrier has to be 0.7 eV lower to count, and one with a carrier trapped elsewhere 0.5 eV. Charges that weren't tried can be lower, as the film itself can trap further carriers. A bond is any contact within 0.45 Å of the covalent radii's sum that no third atom bridges at over 80°. Formation energies have the Fermi level at the method's own valence edge, and exchange atoms with O₂ molecules. They leave out what the glass itself gained, where undoing the defect shows a gain. An atom's spin or share is that in its Voronoi cell.", "charges_tried": ["+1", "0", "−1", "−2"], "site": "1 of 6", "place_angstrom": [0.43, 3.4, 2.86], "the_host_cells_atoms_by_number_of_bonds_in_r2scan": {"Nb": {"5": 5, "6": 20, "7": 5}, "O": {"2": 46, "3": 28, "4": 1}}, "structure_before_relaxing_made_from_the_r2scan_host": {"lattice_angstrom": [[11.512, -0.015, 0.574], [-0.01, 10.748, 0.64], [0.573, 0.649, 11.351]], "positions_angstrom": {"Nb1": [6.66, 9.51, 2.52], "Nb2": [5.42, 9.87, 7.7], "Nb3": [1.35, 2.4, 8.86], "Nb4": [9.35, 10.82, 0.12], "Nb5": [4.85, 7.41, 5.69], "Nb6": [8.28, 1.23, 5.79], "Nb7": [1.37, 9.52, 9.82], "Nb8": [2.93, 7.28, 12.13], "Nb9": [1.31, 6.14, 6.34], "Nb10": [6.07, 6.37, 10.17], "Nb11": [9.18, 4.32, 4.48], "Nb12": [0.21, 3.39, 5.44], "Nb13": [8.45, 7.42, 4.72], "Nb14": [11.64, 7.8, 3.93], "Nb15": [4.45, 2.54, 7.27], "Nb16": [4.84, 9.69, 11.32], "Nb17": [7.38, 2.85, 9.11], "Nb18": [4.88, 6.33, 2.7], "Nb19": [8.22, 8.67, 9.58], "Nb20": [0.41, 5.66, 10.1], "Nb21": [8.89, 1.68, 2.22], "Nb22": [4.58, 11.41, 5.07], "Nb23": [0.83, 11.32, 3.8], "Nb24": [3.16, 1.67, 0.41], "Nb25": [9.33, 5.88, 8.01], "Nb26": [3.36, 6.82, 8.75], "Nb27": [10.09, 7.29, 0.98], "Nb28": [10.92, 9.35, 7.28], "Nb29": [5.66, 3.29, 1.01], "Nb30": [5.6, 3.68, 4.57], "O31": [0.55, 2.57, 7.08], "O32": [9.12, 7.92, 11.44], "O33": [4.17, 7.73, 4.01], "O34": [11.04, 6.0, 12.29], "O35": [8.21, 5.82, 3.73], "O36": [5.47, 10.42, 3.51], "O37": [7.19, 9.56, 8.24], "O38": [9.99, 12.15, 1.37], "O39": [10.49, 0.82, -1.7], "O40": [3.96, 7.71, 1.37], "O41": [9.75, 2.8, 5.75], "O42": [4.13, 2.53, 5.24], "O43": [11.93, 7.79, 10.79], "O44": [4.77, 5.55, 8.98], "O45": [2.79, 2.76, 10.28], "O46": [1.93, 0.61, 9.08], "O47": [2.37, 6.08, 10.71], "O48": [7.7, 6.59, 9.14], "O49": [9.35, 10.58, 6.9], "O50": [2.84, 3.19, 7.82], "O51": [5.41, 2.15, 3.33], "O52": [1.75, 4.51, 5.46], "O53": [2.94, 11.13, 4.53], "O54": [3.98, 11.17, 11.95], "O55": [4.82, 10.13, 9.47], "O56": [0.87, 9.41, 3.04], "O57": [3.27, 6.6, 6.67], "O58": [9.48, 3.37, 2.92], "O59": [10.19, 8.12, 5.31], "O60": [9.85, 7.58, 2.89], "O61": [4.17, 11.39, 7.31], "O62": [8.54, 4.27, 8.42], "O63": [0.89, 2.18, 4.26], "O64": [4.3, 7.54, 10.4], "O65": [8.35, 1.92, 10.3], "O66": [7.4, 3.32, 4.95], "O67": [10.93, 4.8, 4.67], "O68": [11.14, 9.9, 11.85], "O69": [8.16, 10.55, 1.92], "O70": [0.44, 10.28, 5.51], "O71": [10.45, 5.92, 9.6], "O72": [6.74, 7.34, 5.71], "O73": [7.89, 1.93, 7.56], "O74": [4.99, 5.6, 4.65], "O75": [9.43, 8.01, 8.16], "O76": [6.58, 8.27, 10.51], "O77": [-0.81, 0.88, 2.57], "O78": [0.7, 6.99, 1.65], "O79": [1.66, 5.92, 8.36], "O80": [6.46, 0.56, 5.78], "O81": [6.72, 4.38, 10.44], "O82": [8.93, 10.21, 10.26], "O83": [5.55, 2.26, 8.82], "O84": [5.95, 6.1, 12.02], "O85": [4.77, 9.42, 5.85], "O86": [6.32, 7.53, 2.49], "O87": [0.52, 3.81, 9.87], "O88": [3.72, 3.36, 1.14], "O89": [3.06, 5.69, 2.24], "O90": [11.55, 9.89, 8.91], "O91": [4.96, 7.95, 7.81], "O92": [5.75, 4.5, 2.75], "O93": [1.84, 1.26, 1.68], "O94": [11.93, 7.75, 7.34], "O95": [2.58, 9.11, 11.28], "O96": [8.25, 1.01, 3.88], "O97": [8.87, 5.9, 6.17], "O98": [5.19, 1.59, 0.39], "O99": [5.5, 3.93, 6.63], "O100": [2.48, 8.59, 8.67], "O101": [11.13, 5.18, 7.26], "O102": [6.44, 10.24, 12.13], "O103": [7.82, 9.0, 4.05], "O104": [1.27, 6.96, 4.52], "O105": [7.43, 2.61, 1.48], "O106": [0.43, 3.4, 2.86]}}, "gap_in_hse06_ev": 4.23, "gap_in_r2scan_ev": 3.12, "levels": [{"charges": "+1/0", "above_valence_edge_in_hse06_ev": 1.89, "below_conduction_edge_in_hse06_ev": 2.34, "above_valence_edge_in_r2scan_ev": 1.02}, {"charges": "0/−1", "above_valence_edge_in_hse06_ev": 3.0, "below_conduction_edge_in_hse06_ev": 1.23, "above_valence_edge_in_r2scan_ev": 1.98}, {"charges": "−1/−2", "above_valence_edge_in_hse06_ev": 1.37, "below_conduction_edge_in_hse06_ev": 2.86, "above_valence_edge_in_r2scan_ev": 0.85}, {"charges": "0/−2", "above_valence_edge_in_hse06_ev": 2.19, "below_conduction_edge_in_hse06_ev": 2.04, "above_valence_edge_in_r2scan_ev": 1.42}], "vertical_levels": [{"from_charge": "+1", "to_charge": "0", "above_valence_edge_in_hse06_ev": 4.18, "below_conduction_edge_in_hse06_ev": 0.05}, {"from_charge": "0", "to_charge": "+1", "above_valence_edge_in_hse06_ev": 0.01, "below_conduction_edge_in_hse06_ev": 4.23}, {"from_charge": "−1", "to_charge": "0", "above_valence_edge_in_hse06_ev": 0.05, "below_conduction_edge_in_hse06_ev": 4.19}, {"from_charge": "−1", "to_charge": "−2", "above_valence_edge_in_hse06_ev": 3.42, "below_conduction_edge_in_hse06_ev": 0.81}, {"from_charge": "−2", "to_charge": "−1", "above_valence_edge_in_hse06_ev": 0.08, "below_conduction_edge_in_hse06_ev": 4.15}], "u_by_charge_in_hse06_ev": {"0": 1.11, "−1": -1.63}, "states_in_hse06": [{"charge": "+1", "unpaired_electrons": 1, "carriers": "on or beside the defect", "lowest_of_the_charges_tried_at_fermi_levels": "below 1.89 eV", "formation_energy_in_hse06_ev": -0.9, "formation_energy_in_r2scan_ev": -0.24, "correction_included_in_hse06_ev": 0.1, "bonds_of_the_added_O": "O at 1.29, Nb at 2.10 Å", "O_atoms_that_moved_over_1.2_angstrom_and_may_have_moved_the_defect": 1, "new_bonds_between_anions": ["O93–O106 at 1.29 Å"], "atoms_with_most_spin": [{"atom": "O106", "spin": 0.54}, {"atom": "O93", "spin": 0.48, "from_the_added_atom_angstrom": 1.3, "bonds": "O at 1.29, Nb at 2.12 Å"}], "other_minima": [{"uncorrected_energy_over_this_in_hse06_ev": 0.46, "unpaired_electrons": 1}], "unpaired_electrons_tried_in_either_method": [1, 3], "starts": {"HSE06": 2, "r²SCAN": 24}, "largest_force_ev_per_angstrom": 0.038, "relaxed_positions_of_atoms_that_moved_over_0.15_angstrom": {"Nb12": [0.1, 3.41, 5.56], "Nb16": [4.91, 9.53, 11.23], "Nb17": [7.36, 2.84, 9.27], "Nb24": [3.82, 1.59, -0.47], "Nb29": [5.86, 3.41, 0.92], "O31": [0.34, 2.78, 7.3], "O39": [10.62, 0.76, -1.52], "O41": [9.62, 2.83, 5.9], "O45": [2.85, 2.86, 10.14], "O49": [9.35, 10.7, 7.08], "O50": [2.76, 3.1, 7.68], "O51": [5.53, 2.02, 3.45], "O54": [4.16, 11.22, 11.84], "O63": [0.79, 2.08, 4.59], "O65": [8.69, 2.05, 10.12], "O73": [7.49, 1.93, 7.63], "O80": [6.5, 0.38, 5.72], "O81": [6.86, 4.58, 10.38], "O83": [5.23, 2.39, 8.98], "O88": [4.06, 2.86, 0.95], "O89": [3.1, 5.58, 2.08], "O93": [1.81, 1.14, 1.43], "O98": [5.81, 1.73, -0.28], "O101": [11.08, 5.33, 7.26], "O106": [1.59, 2.21, 2.11]}}, {"charge": "0", "unpaired_electrons": 0, "carriers": "on or beside the defect", "lowest_of_the_charges_tried_at_fermi_levels": "above 1.89 eV and below 2.19 eV", "formation_energy_in_hse06_ev": 0.99, "formation_energy_in_r2scan_ev": 0.78, "bonds_of_the_added_O": "O at 1.40, Nb at 2.02, Nb at 2.20 Å", "O_atoms_that_moved_over_1.2_angstrom_and_may_have_moved_the_defect": 1, "new_bonds_between_anions": ["O67–O106 at 1.40 Å"], "unpaired_electrons_tried_in_either_method": [0, 2], "starts": {"HSE06": 2, "r²SCAN": 25}, "largest_force_ev_per_angstrom": 0.016, "relaxed_positions_of_atoms_that_moved_over_0.15_angstrom": {"Nb12": [0.28, 3.31, 5.62], "Nb26": [3.5, 6.91, 8.54], "O31": [0.59, 2.46, 7.19], "O33": [4.3, 7.84, 3.89], "O35": [8.08, 5.83, 3.82], "O44": [4.89, 5.58, 8.78], "O46": [1.88, 0.57, 9.22], "O47": [2.17, 5.84, 11.11], "O52": [1.81, 4.44, 5.6], "O57": [3.27, 6.7, 6.48], "O63": [0.91, 2.08, 4.43], "O64": [4.15, 7.3, 10.32], "O67": [10.64, 5.65, 3.99], "O71": [10.61, 5.98, 9.47], "O79": [1.84, 5.97, 8.38], "O86": [6.32, 7.51, 2.34], "O94": [11.81, 7.65, 7.38], "O103": [7.69, 8.9, 4.02], "O106": [-0.27, 4.47, 3.84]}}, {"charge": "−1", "unpaired_electrons": 1, "carriers": "on or beside the defect", "formation_energy_in_hse06_ev": 3.99, "formation_energy_in_r2scan_ev": 2.76, "correction_included_in_hse06_ev": -0.02, "bonds_of_the_added_O": "Nb at 1.92, Nb at 1.94 Å", "O_atoms_that_moved_over_1.2_angstrom_and_may_have_moved_the_defect": 2, "atoms_with_most_spin": [{"atom": "O67", "spin": 0.62, "from_the_added_atom_angstrom": 2.0, "bonds": "Nb at 1.99, Nb at 2.14, Nb at 2.42 Å"}, {"atom": "O106", "spin": 0.28}], "unpaired_electrons_tried_in_either_method": [1], "starts": {"HSE06": 2, "r²SCAN": 27}, "largest_force_ev_per_angstrom": 0.033, "relaxed_positions_of_atoms_that_moved_over_0.15_angstrom": {"Nb12": [0.34, 3.29, 5.5], "Nb14": [11.49, 7.76, 3.94], "Nb26": [3.5, 6.94, 8.53], "O31": [0.53, 2.56, 7.23], "O33": [4.38, 7.85, 3.88], "O35": [7.96, 5.78, 3.85], "O44": [4.9, 5.61, 8.76], "O47": [2.16, 5.83, 11.15], "O52": [1.84, 4.44, 5.6], "O57": [3.28, 6.71, 6.46], "O60": [9.73, 7.84, 2.73], "O63": [1.03, 1.96, 4.5], "O64": [4.13, 7.29, 10.32], "O67": [10.28, 6.0, 3.95], "O71": [10.6, 5.98, 9.51], "O76": [6.47, 8.19, 10.43], "O77": [-0.76, 0.99, 2.67], "O79": [1.85, 5.98, 8.38], "O84": [5.84, 6.01, 11.97], "O85": [4.92, 9.49, 5.78], "O86": [6.34, 7.46, 2.26], "O91": [4.94, 8.05, 7.68], "O103": [7.63, 8.8, 4.05], "O106": [-0.3, 4.36, 4.02]}}, {"charge": "−2", "unpaired_electrons": 0, "lowest_of_the_charges_tried_at_fermi_levels": "above 2.19 eV", "formation_energy_in_hse06_ev": 5.37, "formation_energy_in_r2scan_ev": 3.61, "correction_included_in_hse06_ev": -0.04, "bonds_of_the_added_O": "Nb at 1.86, Nb at 1.93 Å", "O_atoms_that_moved_over_1.2_angstrom_and_may_have_moved_the_defect": 2, "unpaired_electrons_tried_in_either_method": [0, 2], "starts": {"HSE06": 2, "r²SCAN": 16}, "largest_force_ev_per_angstrom": 0.026, "relaxed_positions_of_atoms_that_moved_over_0.15_angstrom": {"Nb1": [6.65, 9.19, 2.4], "Nb2": [5.46, 10.03, 7.63], "Nb4": [9.26, 10.69, 0.15], "Nb6": [8.34, 1.42, 5.89], "Nb11": [9.4, 4.47, 4.66], "Nb12": [0.52, 3.35, 5.43], "Nb13": [8.42, 7.27, 4.94], "Nb14": [11.45, 7.73, 3.95], "Nb16": [4.66, 9.68, 11.28], "Nb17": [7.39, 2.86, 9.27], "Nb20": [0.54, 5.66, 10.18], "Nb21": [8.88, 1.95, 2.42], "Nb22": [4.84, 11.38, 4.79], "Nb25": [9.35, 5.8, 8.19], "Nb26": [3.51, 7.01, 8.53], "Nb29": [5.56, 3.23, 1.15], "O31": [0.45, 2.6, 7.24], "O32": [9.18, 7.89, 11.27], "O33": [4.68, 7.94, 3.81], "O35": [7.95, 5.8, 3.97], "O36": [5.78, 10.55, 3.37], "O38": [9.7, 11.88, 1.62], "O39": [10.48, 0.84, -1.47], "O42": [4.42, 2.41, 5.2], "O43": [12.09, 7.73, 10.86], "O44": [4.9, 5.64, 8.81], "O47": [2.25, 5.82, 11.14], "O49": [9.4, 10.77, 7.0], "O51": [5.43, 2.32, 3.15], "O52": [1.96, 4.49, 5.6], "O53": [3.19, 11.09, 4.34], "O56": [0.61, 9.45, 3.22], "O57": [3.3, 6.79, 6.47], "O58": [9.36, 3.67, 2.95], "O59": [10.08, 8.43, 5.46], "O60": [9.82, 7.8, 2.68], "O61": [4.21, 11.45, 7.55], "O62": [8.73, 4.15, 8.71], "O63": [1.27, 1.93, 4.57], "O64": [4.18, 7.38, 10.33], "O65": [8.26, 1.77, 10.37], "O67": [10.2, 6.23, 4.52], "O68": [11.18, 9.84, 11.71], "O69": [8.16, 9.82, 1.65], "O71": [10.68, 5.95, 9.49], "O72": [6.72, 7.23, 6.02], "O76": [6.54, 8.13, 10.45], "O77": [-0.68, 1.23, 2.8], "O79": [1.89, 6.0, 8.38], "O83": [5.58, 2.41, 8.78], "O84": [5.73, 5.91, 11.99], "O85": [4.91, 9.52, 5.77], "O86": [6.42, 7.29, 2.07], "O88": [3.66, 3.24, 1.36], "O91": [4.93, 8.1, 7.68], "O97": [8.76, 5.67, 6.41], "O99": [5.43, 4.07, 6.54], "O101": [11.22, 5.19, 7.11], "O102": [6.23, 10.18, 12.13], "O103": [7.6, 8.64, 4.06], "O106": [-0.22, 4.16, 3.93]}}], "notes_on_the_results": {"warnings": ["A later check found that this learned potential's quench tends to leave Nb₂O₅ too open. We haven't tested how that affects the defects."]}}